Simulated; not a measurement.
{"title": "Selective deposition: a molecule's loss from a full layer of OctSH [1-octanethiol] on bare Cu(111), by heat", "notation": "A star marks what is bound to the surface. Where an atom or a bond is called the face's, it may be the layer's.", "scope": "Only a few sorts of loss were searched, and “the by-product” is whatever leaves the layer. The molecule's going back as it came isn't among them. What a scission leaves on the metal wasn't followed further. No other isomer of what leaves was searched.", "series": [{"series": "Selective deposition: a molecule's loss from a layer of OctSH [1-octanethiol] on each surface, by heat", "what_changes": "the surface"}, {"series": "Selective deposition: a molecule's loss from a layer of each inhibitor on bare Cu(111), by heat", "what_changes": "the inhibitor"}], "method": {"slab": "The slab was cut from the bulk crystal, with 4 atomic layers. The lowest 2 are held at the bulk's places. Its pattern was then repeated in a wider cell. It carries a layer of C₈H₁₇S from OctSH, held by S–Cu bonds (OctSH → C₈H₁₇S* + ½ H₂), with 9 in the cell, or 6.1 per nm². Learned potentials proposed that packing, and it's full by our own criterion. For each sort of loss up to three molecules were tried, from the half that the potential finds better held (or the nearest pairs, for a disulfide), and the easiest is given. A weaker one may go sooner, and the last ones later. For this record DFT relaxed all but the 54 held atoms of the slab's 342 (Cu₁₀₈C₇₂H₁₅₃S₉), in a periodic cell of 13.08 by 13.08 Å at 120° (1.48 nm²) that is 35 Å high.", "dft": "Plane-wave PAW DFT, with a cutoff of 510 eV (around which the plane waves fade out), a 2×2 mesh of k-points shifted from Γ by 0.5 and 0.5 of a step, Gaussian smearing of 0.2 eV and a dipole correction. Each gas is one molecule in a box, at the same cutoff. Structures were converged on r²SCAN+rVV10's own forces, to 0.03 eV/Å unless a doubt says otherwise, by our optimiser, in which a learned potential only chooses the next point. Each energy is then a single point with a search for lower electronic states, magnetic ones included. The values in optB88-vdW, rev-vdW-DF2 and RPBE are such single points on r²SCAN+rVV10's structures, and not those methods' own minima or saddles. RPBE has no dispersion term, so can put a state that dispersion binds, as it does a large adsorbed molecule, far too high.", "search_for_reactions": "The sorts of reaction were chosen by rule, from the molecule's groups and the face's sites. Each was searched with the potential PET-MAD (PET-MAD-S 1.6, learned from r²SCAN without spin), with D3(BJ) added, from many conformers at a few sites of each kind, by climbing from half-made bonds and by driving them. DFT followed the likeliest paths of the likeliest sorts, going by their tops and by how firmly their products are held. A product is its own path's, where one was joined, and a lower one may lie at another site. A saddle has a negative curvature in DFT, and was followed down on both sides. No barrier was searched for between the layer and a path's own start. A lower path, or another reaction altogether, may exist.", "warnings": "The optimiser's points go through the program's interface for dynamics, which can warn of a trajectory's energy whenever the search jumps to an unrelated structure. A real change of electronic state at a given structure shows against its single point, and is then listed as a doubt.", "states": "All of these are r²SCAN+rVV10's, unless a key names another method. An atom's number is its place in the cell, and a bonded neighbour is any atom within about 1.3 times the sum of the covalent radii, which at a saddle can be a mere contact. Energies count from the surface before the step, with any arriving gas far away. An imaginary wavenumber is from DFT's curvature along a direction that the optimiser's model gave, so its size is a lower limit. The dipole is the whole cell's, and is positive where its positive end is on top. Lists of vibrations hold the other atoms still, and so can give a smaller imaginary one. Positions are those of the molecule and the atoms that hold it, with the vacuum along +z."}, "known_errors": ["This method's transition states missed our check against measurements: r²SCAN+rVV10 put 18 of 19, mostly of small molecules on silicon and metals, lower against the gas than experiments do, and was off by 0.38 eV on average (76% of their mean size, or 3.7 decades in a rate at 250 °C), and rev-vdW-DF2 by 0.30 eV (59%). A second check judged r²SCAN+rVV10's mean errors by pass marks that we fixed beforehand. Its measurements are mostly of small molecules, and its desorptions mostly of weakly bound ones, near 200 K. The 55 free-energy barriers to desorption from metals were 22% off, mostly too high, which passes, but is no better than guessing one value for all (rev-vdW-DF2 was 30% off, mostly too low, and misses). Without Au and Ag r²SCAN+rVV10's error is 32%, which would miss. The 31 on bare oxides and graphite were 18% off, which passes (rev-vdW-DF2 was 29% off, and misses). The 20 prefactors of desorption were 1.5 decades off, mostly too high, which only just passes, but is no better than guessing one value for all. The 16 free-energy barriers to a first reaction on metals were 26% off, mostly too low, which misses (rev-vdW-DF2 was 26% off, mostly too low, and misses). The 14 free-energy barriers to a layer's decomposition on metals were 51% off, mostly too high, which misses, and is no better than guessing one value for all (rev-vdW-DF2 was 50% off, and misses). The worst was four times too high, in a perfect layer that left its fragments no free site, and 3 more layers gave no value. The 10 chances that a precursor reacts at a collision were 4.2 decades off, too high in 8, which misses, and is no better than guessing one value for all (rev-vdW-DF2 was 4.0 decades off, too high in 8, and misses). About half of those references are our estimates from the dose that saturates a face, whereas the calculation is for its best site. The 12 chances that H₂ or CH₄ reacts at a collision with a metal were 1.6 decades off, too high in 12, which passes (rev-vdW-DF2 was 1.0 decades off, too high in 10, and passes). The 43 full layers' densities were 27% off, which misses. On metals the outcome was right for 42 of 43 molecules that react on heating, and 18 of 27 that leave whole, which misses. Another 5 of its slowest cases hadn't ended. No rate was checked for a precursor of Mo, Ru or Hf, on a native oxide, or for any precursor on a layer.", "Outside the rates, energies are electronic ones, extrapolated to no smearing, with no zero-point, thermal or entropy terms and no spin–orbit coupling. They hold for this slab and coverage, and the slab's size wasn't varied for this case.", "The layer is one small, perfect patch, and its neighbours' rearranging adds noise to every energy. A molecule beside a gap, a step or an earlier loss may go much sooner. One that has made further bonds to the face or to its neighbours, which this layer leaves out, may go much later.", "These are calculated steps on ideal slabs, and no forecast of whether or where a film grows, even where the methods agree. A rule that we built on such steps called 22 of 50 published cases of selective deposition rightly (44%), where always saying “no selectivity” gets 25."], "doubts": ["Some of these results are doubtful; see the notes after them."], "reactions": [{"sort": "S–C scission", "equation": "C₈H₁₇S* → C₈H₁₇* + S*", "reacting_bonds": {"where_the_path's_search_began": "with the C brought to a Cu atom bonded to nine Cu and one S, for the third molecule that was tried", "bonds_to_break": ["S273–C272"], "pairs_that_the_search_drew_together": ["C272–Cu95"]}, "outcome": "One saddle was found on the path.", "values": [{"quantity": "energy of the highest saddle, from the surface before it", "eV": {"r²SCAN+rVV10": 1.56, "optB88-vdW": 1.4, "rev-vdW-DF2": 1.43, "RPBE": 1.58}, "agreement": "The slab's 3 methods with dispersion agree on the sign, and span 0.16 eV, or 10% of r²SCAN+rVV10's value. RPBE, without dispersion, has the same sign as r²SCAN+rVV10."}, {"quantity": "reaction energy with all the products on the surface, from the surface before it", "eV": {"r²SCAN+rVV10": 1.44, "optB88-vdW": 1.26, "rev-vdW-DF2": 1.32, "RPBE": 1.45}, "agreement": "The slab's 3 methods with dispersion agree on the sign, and span 0.18 eV, or 12% of r²SCAN+rVV10's value. RPBE, without dispersion, has the same sign as r²SCAN+rVV10."}], "states": [{"state": "the path's start", "is": "a minimum", "energy_eV": 0.0, "lengths_Å": {"S273–C272": 1.85, "C272–Cu95": 3.21}}, {"state": "the saddle", "is": "a saddle", "energy_eV": 1.56, "lengths_Å": {"S273–C272": 2.64, "C272–Cu95": 2.25}, "imaginary_wavenumber_per_cm": 147, "bonded_neighbours_Å": {"Cu95": "S273 2.20, C272 2.25, Cu91 2.53, Cu99 2.53, Cu96 2.58, Cu100 2.58, Cu90 2.71, Cu108 2.71", "C272": "H290 1.09, H289 1.09, C271 1.51, Cu95 2.25", "S273": "Cu108 2.17, Cu90 2.17, Cu95 2.20"}, "bader_charges_e": {"Cu95": 0.32, "C272": -0.16, "S273": -0.6}, "work_function_eV": 3.06, "dipole_e_Å": 1.54, "other_bonds_since_the_reactants": "Cu63–Cu95, Cu68–Cu95 and Cu81–Cu95 parted"}, {"state": "the path's end", "is": "a minimum", "energy_eV": 1.44, "lengths_Å": {"S273–C272": 3.07, "C272–Cu95": 2.04}, "bonded_neighbours_Å": {"Cu95": "C272 2.04, S273 2.26, Cu91 2.59, Cu99 2.59, Cu96 2.72, Cu90 2.72, Cu100 2.73, Cu108 2.73", "C272": "H290 1.09, H289 1.09, C271 1.52, Cu95 2.04", "S273": "Cu108 2.16, Cu90 2.16, Cu95 2.26, Cu106 2.45"}, "bader_charges_e": {"Cu95": 0.35, "C272": -0.18, "S273": -0.67}, "work_function_eV": 3.17, "dipole_e_Å": 1.45, "other_bonds_since_the_reactants": "Cu106–S273 formed, and Cu63–Cu95, Cu68–Cu95 and Cu81–Cu95 parted"}], "vibrations_at_its_top": {"method": "r²SCAN+rVV10, harmonic, with imaginary wavenumbers written as negative", "moving_atoms": "CH2CuS", "zero_point_energy_less_the_reactants_eV": -0.06, "wavenumbers_per_cm": [3147, 3053, 1399, 1065, 892, 711, 565, 381, 352, 252, 244, 222, 139, 118, -104]}, "positions_Å": {"the saddle": "Cu90 -5.81 10.12 12.06; Cu95 -3.61 8.80 12.92; Cu108 -5.81 7.49 12.06; C271 -4.29 8.79 16.37; C272 -3.38 8.79 15.16; S273 -5.63 8.80 13.78; H289 -2.78 7.89 15.07; H290 -2.77 9.70 15.08", "the path's end": "Cu90 -5.80 10.13 12.02; Cu95 -3.73 8.81 13.19; Cu106 -7.92 8.80 12.28; Cu108 -5.80 7.47 12.02; C271 -4.23 8.80 16.31; C272 -3.23 8.80 15.17; S273 -5.93 8.80 13.72; H289 -2.59 7.92 15.21; H290 -2.58 9.69 15.22"}}, {"sort": "loss of an alkene", "equation": "C₈H₁₇S* → C₈H₁₆ + SH*", "reacting_bonds": {"where_the_product's_search_began": "with a hydrogen going to an S atom bonded to one C and three Cu, for the first molecule that was tried", "bonds_to_form": ["H184–S169"], "bonds_to_break": ["S169–C168", "C167–H184"]}, "outcome": "No path for this step was found, so the barrier is unknown. The search ended thus: “It reacted in another way first.” The product is the lowest that a separate search with the potential found, relaxed by DFT.", "values": [{"quantity": "reaction energy with the by-product in the gas, from the surface before it", "eV": {"r²SCAN+rVV10": 2.15, "optB88-vdW": 2.33, "rev-vdW-DF2": 1.9, "RPBE": -1.11}, "agreement": "The slab's 3 methods with dispersion agree on the sign, and span 0.43 eV, or 20% of r²SCAN+rVV10's value. RPBE, without dispersion, has the opposite sign to r²SCAN+rVV10."}], "states": [{"state": "the surface after the step", "is": "a minimum", "lengths_Å": {"H184–S169": 1.36}, "bonded_neighbours_Å": {"S169": "H184 1.36, Cu92 2.30, Cu91 2.32", "H184": "S169 1.36"}, "bader_charges_e": {"S169": -0.38, "H184": -0.05}, "work_function_eV": 3.05, "dipole_e_Å": 1.54}]}], "other_sorts_that_were_searched": [{"sort": "joining as a disulfide", "equation": "2 C₈H₁₇S* → (C₈H₁₇S)₂", "outcome": "The potential ranked it behind those above, so DFT didn't follow it."}], "rates": {"about": "Rates are by transition-state theory, from each named method's energies on r²SCAN+rVV10's structures, with a value for each temperature. The spread is the range of the methods' logarithms. rev-vdW-DF2 and optB88-vdW are close kin, so their agreement shows little. Gases are ideal, with their translation, rigid rotation, symmetry number and spin. Calculated vibrations are r²SCAN+rVV10's harmonic ones, of the whole molecule and of the surface's light atoms that it engages. A small imaginary one counts as real, and any under 50 cm⁻¹ is raised to that. Estimated vibrations come from a rule of ours, which turns a gas's rigid motions into soft vibrations and is fitted to calculated ones, so their prefactors are only typical ones. On 919 calculated states, most of them outside that fit, it misses the free energy's thermal part by 12% on average (about 13-fold in a rate at 280 °C), and by far more with bulky ligands, so it's shifted to match a like calculated state where there is one. Every site is taken to cover 0.2 nm², to match the calculated one, to ignore its neighbours and to trap each molecule that strikes it while it's empty. Desorption follows from that by detailed balance. “At once” marks a constant over kT/h, about 10¹³ s⁻¹, where this theory fails and no spread is given. A reaction's rate is how fast an unreacted site is converted for good, if that were its only reaction. A product can fall back until its by-product leaves, or until a further step uses it up, which is assumed to take a second. Only the time that a site spends unreacted is counted, so a rate can exceed that step's. A layer's group that leaves as a molecule counts as lost only once it's in the gas. Tunnelling, other conformers and a weakly bound molecule's free gliding are left out, so the spread isn't the whole error. These are single steps on an ideal face, and not rates of growth.", "celsius": [150, 250, 350, 450], "reactions": [{"equation": "C₈H₁₇S* → C₈H₁₇* + S*", "note": "By r²SCAN+rVV10 at 150 °C its product mostly falls back, so its rate rests on the assumed further step, and would be higher if that is quicker, as when its parts move apart on the metal or one of them desorbs.", "vibrations": "calculated and estimated", "over_its_transition_state": {"log10_prefactor_per_second_at_250_C": 13.0, "arrhenius_activation_energy_eV_at_250_C": {"r²SCAN+rVV10": 1.53, "rev-vdW-DF2": 1.4, "optB88-vdW": 1.37}, "log10_rate_constant_per_second": {"r²SCAN+rVV10": [-5.2, -1.7, 0.6, 2.3], "rev-vdW-DF2": [-3.6, -0.5, 1.7, 3.3], "optB88-vdW": [-3.3, -0.2, 1.9, 3.5], "spread": [1.9, 1.5, 1.3, 1.2]}}, "log10_reverse_rate_constant_per_second": {"r²SCAN+rVV10": [11.5, 11.9, 12.1, 12.3], "rev-vdW-DF2": [11.6, 12.0, 12.2, 12.4], "optB88-vdW": [11.3, 11.7, 12.0, 12.2], "spread": [0.3, 0.3, 0.2, 0.2]}, "log10_rate_of_first_reaching_its_product_per_site_per_second": {"r²SCAN+rVV10": [-5.2, -1.7, 0.6, 2.3], "rev-vdW-DF2": [-3.6, -0.5, 1.7, 3.3], "optB88-vdW": [-3.3, -0.2, 1.9, 3.5], "spread": [1.9, 1.5, 1.3, 1.2]}, "log10_rate_per_site_per_second_if_it_were_the_only_reaction": {"r²SCAN+rVV10": [-16.7, -13.6, -11.5, -10.0], "rev-vdW-DF2": [-15.3, -12.5, -10.5, -9.2], "optB88-vdW": [-14.6, -11.9, -10.1, -8.8], "spread": [2.1, 1.7, 1.4, 1.2]}}, {"equation": "C₈H₁₇S* → C₈H₁₆ + SH*", "note": "No path was found, so it has no rate."}]}, "notes_on_the_results": {"doubts": ["In C₈H₁₇S* → C₈H₁₇* + S* nothing was followed to the gas. Its products lie where the path ended, which may be far above their lowest places. So the molecule may decompose nearly as fast as it crosses that top."]}, "run_times": ["r²SCAN+rVV10 relaxation, with the learned potential PET-MAD choosing the steps, 2 runs (318 to 342 atoms): 172 to 200 s each on 32 vCPUs (AMD EPYC).", "r²SCAN+rVV10 single point, with a search for lower electronic states, 7 runs (318 to 342 atoms): 1,015 to 3,486 s each on 32 vCPUs (AMD EPYC, Intel Xeon).", "search for the step's paths with the learned potential PET-MAD and D3(BJ), 3 runs (342 atoms): 3,056 to 6,578 s each on 32 vCPUs (AMD EPYC).", "r²SCAN+rVV10 search for saddles and their ends in the DFT code, with the learned potential PET-MAD choosing the steps, 2 runs (342 atoms): 10,044 to 11,412 s each on 32 vCPUs (AMD EPYC, Intel Xeon).", "rev-vdW-DF2 single point, with a search for lower electronic states, 2 runs (318 to 342 atoms): 568 to 576 s each on 32 vCPUs (AMD EPYC).", "optB88-vdW single point, with a search for lower electronic states, 2 runs (318 to 342 atoms): 594 to 603 s each on 32 vCPUs (AMD EPYC).", "RPBE single point, with a search for lower electronic states, 2 runs (318 to 342 atoms): 667 to 1,150 s each on 32 vCPUs (AMD EPYC, Intel Xeon).", "rev-vdW-DF2 single points on 2 structures in the DFT code, with a search for lower electronic states (342 atoms): 1,550 s on 32 vCPUs (Intel Xeon).", "optB88-vdW single points on 2 structures in the DFT code, with a search for lower electronic states (342 atoms): 1,133 s on 32 vCPUs (AMD EPYC).", "RPBE single points on 2 structures in the DFT code, with a search for lower electronic states (342 atoms): 1,243 s on 32 vCPUs (AMD EPYC).", "search for the lowest product with the learned potential PET-MAD and D3(BJ) (342 atoms): 1,032 s on 32 vCPUs (AMD EPYC).", "r²SCAN+rVV10 relaxation of a molecule in the DFT code, with the learned potential PET-MAD choosing the steps (24 atoms): 59 s on 8 vCPUs (Intel Xeon).", "r²SCAN+rVV10 single point of a molecule in the DFT code, with a search for lower electronic states (24 atoms): 91 s on 8 vCPUs (Intel Xeon).", "r²SCAN+rVV10 search near a path's top in the DFT code, with the learned potential PET-MAD choosing the steps, 2 runs (342 atoms): 2,311 to 4,190 s each on 32 vCPUs (AMD EPYC).", "rev-vdW-DF2 single point of a molecule in the DFT code, with a search for lower electronic states (24 atoms): 36 s on 8 vCPUs (Intel Xeon).", "optB88-vdW single point of a molecule in the DFT code, with a search for lower electronic states (24 atoms): 36 s on 8 vCPUs (Intel Xeon).", "RPBE single point of a molecule in the DFT code, with a search for lower electronic states (24 atoms): 20 s on 8 vCPUs (Intel Xeon).", "r²SCAN+rVV10 force constants by finite differences in the DFT code, 2 runs (342 atoms): 1,346 to 2,170 s each on 32 vCPUs (AMD EPYC, Intel Xeon)."]}